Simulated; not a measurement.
{"formula": "ScNiRhPt", "space_group": "Pmmm", "property": "magnetocrystalline anisotropy and orbital moments", "method": {"name": "r²SCAN with spin–orbit coupling, in the projected form, by second variation, summed by tetrahedra", "program": "dft", "known_error": "On 20 ferromagnetic metals in our tests, given their measured structures and orders, it had the measured easy direction for 16 and the anisotropy constant within a factor of two for 10, but another order can reverse its sign. r²SCAN has no unique form for spins that can tilt. On 60 random magnets with small cells, in the DFT code but with smearing, older PAW data and coarser k-meshes, the spin–orbit part in its multicollinear form, which we trust less, differed from the projected form's by a median of 21%, and had the other sign for 6. In the projected form, second variation came within 10% of self-consistent runs for 56 of the 58 of those that had both."}, "notes": ["The anisotropy field is 2K/M, the magnetic hardness is √(K/μ₀M²), and the bound on the energy product is for a coercivity as large as that field.", "With so heavy an element, second variation can be a third off a self-consistent result.", "The anisotropy is for 0 K, and includes the dipolar energy. We haven't tested the orbital moments against measurements.", "The remaining notes are on the crystal's structure and ground state.", "r²SCAN can give a metal moments that are too large, or that the real one lacks, and can choose the wrong order."], "values": {"anisotropy_constant_MJ_per_m3": 1.15, "anisotropy_energy_meV_per_magnetic_atom": 0.41, "easy_axis": "c", "hard_axis": "a", "direction_is_clear_of_the_k_point_error": true, "anisotropy_field_T": 14, "magnetic_hardness_parameter": 5.71, "bound_on_the_energy_product_kJ_per_m3": 9, "spin_magnetisation_T": 0.21, "orbital_moments_μB": {"spins along c": {"Sc": 0.001, "Ni": 0.02, "Rh": 0.028, "Pt": 0.052}, "spins along b": {"Sc": 0.003, "Ni": 0.048, "Rh": 0.028, "Pt": 0.036}}}, "structure": {"cell": {"a": 3.734, "b": 3.877, "c": 3.995}, "sites": [["Sc", "1a", 0, 0, 0], ["Ni", "1g", 0, 0.5, 0.5], ["Rh", "1f", 0.5, 0.5, 0], ["Pt", "1d", 0.5, 0, 0.5]], "relaxed_in": "r²SCAN", "starting_structure": "a calculated one from the Alexandria database"}, "ground_state": {"method": "r²SCAN", "program": "dft", "energy_above_hull_meV_per_atom": 4, "magnetic_order": "ferromagnetic"}, "notes_on_the_results": {"notes": ["Spin–orbit coupling is added to the collinear state by second variation. In r²SCAN the spin moments within atomic spheres are Sc −0.07, Ni 0.78, Rh 0.33, Pt 0.15 μB. The magnetic atoms are taken to be those of Ni.", "The easiest direction is c. Spins along b cost 0.41 meV per magnetic atom more, and along a, the hardest, 0.54. The barrier between the first two is K = 1.15 MJ/m³, to within about 0.08 from the k-points and how they are summed.", "In meV per magnetic atom, the energy along b less that along c is made of +0.41 from spin–orbit coupling in second variation with smearing, +0.00 from removing the smearing and +0.00 from the dipolar fields between the atoms (without a sample's shape). Half the change in each element's spin–orbit energy is Sc −0.01, Ni −0.15, Rh +0.10, Pt +0.46. That splits what two elements cause together equally between them, and would add up to the first part if second order were exact.", "Orbital moments are means over a site's atoms, projected on orthogonalised (Löwdin) atomic orbitals, in second variation, and positive where parallel to the atom's spin.", "The dipolar part is summed over the spin density of the run without spin–orbit coupling. It leaves out each atom's field on itself, taking an atom to be all the points that lie nearest to it.", "In its projected form, r²SCAN sees the spin density only along the direction that is being tested, so a tilt of the spins away from that direction has no exchange field.", "The finest k-mesh has 18,522 points. The directions' energies are summed on it by tetrahedra, which have no smearing but converge more slowly with the k-mesh. The density, the spin and orbital moments and the elements' shares have a Gaussian smearing of 0.1 eV. The PAW data and the cutoff, of 627 eV, are the defaults of the DFT code."]}, "run_times": {"this_property": ["r²SCAN single point (4 atoms, 686 k-points, spin-polarised): 13 s on 4 vCPUs (AMD EPYC).", "NumPy and SciPy, dipolar sum over the spin density: 1 s on 4 vCPUs (AMD EPYC).", "r²SCAN single point with force-theorem magnetic anisotropy, continued from the converged state, 2 runs (4 atoms, 686 k-points, spin-polarised): 93 s (5,488-point k-mesh for the non-self-consistent bands) and 3.6 min (18,522-point k-mesh for the non-self-consistent bands) on 4 vCPUs (AMD EPYC).", "Together these used 22 vCPU-minutes."]}}